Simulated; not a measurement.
{"reaction": "SeHCl → SeH + Cl", "what": "Loss of Cl from chlorohydridoselenium as a radical, in the gas", "about": "Each species is calculated as one uncharged molecule in vacuum, in its lowest form found, whatever its form in a real solid, liquid or vapour. Molecules are chosen to fill series, and some have never been made.", "series": ["Loss of Cl from MHCl as a radical, in the gas", "Loss of X from SeHX as a radical, in the gas", "Loss of Cl from SeClZ as a radical, in the gas"], "method": {"program": "The DFT code, in Gaussian basis sets, with all electrons and scalar relativity (X2C).", "structures": "Shapes, conformers and spins were searched with the learned potential OrbMol-v2. The lowest few of each spin were then relaxed in PBE0-D3(BJ), which also gave the harmonic vibrations. That used x2c-TZVPPall on C and H, and the energies' basis on other atoms.", "energies": "Single points on those structures, each with a search for lower electronic states, in x2c-TZVPPall (quadruple zeta from K on) with added diffuse functions, and with no counterpoise correction. Open shells are unrestricted, and so is a singlet where that lowers it. Each species has the spin that is lowest in ωB97M-V, which is the main method. ωB97M(2) is a double hybrid.", "CCSD(T)": "On restricted Hartree–Fock orbitals, in x2c-TZVPPall, plus MP2's change on going to x2c-QZVPPall with added diffuse functions. Hf to Hg instead have cc-pwCVTZ-PP and cc-pwCVQZ-PP, with core potentials. The valence is correlated, with any shells just under it, and the rest is frozen. It isn't extrapolated to a complete basis.", "thermal_terms": "An ideal gas at 1 bar, of rigid rotors with PBE0-D3(BJ)'s unscaled harmonic vibrations. The entropy of modes under about 100 cm⁻¹ is damped by Grimme's formula. Only one conformer counts, so entropies and free energies of floppy molecules are rough. All the methods share these terms, and the spin–orbit shift.", "charges_and_bond_orders": "Intrinsic charges and spin populations come from the DFT code's own form of intrinsic atomic orbitals, and bond orders are Wiberg–Mayer indices in similar orbitals.", "spin_orbit_coupling": "Only degenerate radicals' first-order lowering is counted, from their PBE0 orbitals, or for a free atom from the DFT code's built-in PBE atom."}, "check_against_measurements": "On 36 measured main-group bond enthalpies (nearly all to H, halogens or alkyls, and none of them to Ga or In), ωB97M-V is off by a mean of 10 kJ/mol (3.1%), and passes the marks that were set beforehand. Its changes between like molecules are 18% off, and 40 of the 40 clear ones have the right sign. The other methods' mean errors are PBE0-D3(BJ) 4.7% on 39, r²SCAN-D4 5.4% on 39, ωB97M(2) 3.3%, CCSD(T) 3.3% on 38. Cases that the two ωB97M functionals were probably fitted to don't count for those.", "check_of_the_search": "Of 139 random reactions that were searched again, with 2.5 times the effort and other random starts, 0 of 263 species and 2 of 32 saddles came out over 4 kJ/mol lower. The largest fall in a barrier was 41 kJ/mol (13%). The reaction enthalpies moved by a mean of 0.1 kJ/mol (0.04%). That leaves out 1 whose repeat hadn't ended.", "products_less_reactants": {"enthalpy_at_298_K_kJ_per_mol": {"ωB97M-V": 247.2, "PBE0-D3(BJ)": 252.8, "r²SCAN-D4": 250.0, "ωB97M(2)": 247.1, "CCSD(T)": 239.0}, "agreement": "The 5 values agree on its sign. They span 14 kJ/mol, or 6% of ωB97M-V's.", "its_parts_kJ_per_mol": {"ωB97M-V electronic energy": 264.6, "spin–orbit shift": -14.2, "PBE0-D3(BJ) zero-point energy": -7.2, "heating to 298 K": 4.1}, "PBE0-D3(BJ)_entropy_at_298_K_J_per_mol_K": 106, "ωB97M-V_Gibbs_energy_at_1_bar_kJ_per_mol": {"298 K": 215, "500 K": 194, "700 K": 171}, "D3(BJ)_dispersion's_part_of_PBE0's_value_kJ_per_mol": 3.6}, "the_broken_bond_in_PBE0-D3(BJ)": {"ligand": "Cl", "distances_Å": {"Se–Cl": 2.159}, "bond_order": 0.96, "relaxed_force_constant_N_per_m": 267, "ligand's_intrinsic_charge_e": -0.21, "ligand's_Bader_charge_e": -0.34, "electronic_energy_to_part_the_unrelaxed_fragments_kJ_per_mol": 270, "their_relaxation_afterwards_kJ_per_mol": {"the rest": 0, "the ligand": 0}}, "ceilings_on_the_rate": {"method": "A rough ceiling, as no path was searched: the equilibrium constant, times the rate at which the two products would rejoin if every collision of hard spheres 5 Å across did so, and at most kT/h. A barrier to rejoining, a change of spin or the need to line up makes the real rate lower, perhaps by powers of ten. It's the forward rate alone, in the high-pressure limit, so a small molecule at a reactor's pressure can be far slower, and a surface far faster. The rates aren't checked against measurements, and an error of 10 kJ/mol changes one 8-fold at 300 °C. The methods share their entropies, whose error can be tenfold too, and isn't in the spread.", "200 °C": {"log10_of_the_rate_per_s": {"ωB97M-V": -11.8, "PBE0-D3(BJ)": -12.4, "r²SCAN-D4": -12.1, "ωB97M(2)": -11.8, "CCSD(T)": -10.9}, "spread_across_methods_in_powers_of_ten": 1.5, "in_ωB97M-V": {"set_by": "the products' parting", "ΔH_kJ_per_mol": 249, "log10_of_the_prefactor_of_exp(−ΔH/RT)_per_s": 15.6}}, "300 °C": {"log10_of_the_rate_per_s": {"ωB97M-V": -7.1, "PBE0-D3(BJ)": -7.6, "r²SCAN-D4": -7.3, "ωB97M(2)": -7.1, "CCSD(T)": -6.3}, "spread_across_methods_in_powers_of_ten": 1.3, "in_ωB97M-V": {"set_by": "the products' parting", "ΔH_kJ_per_mol": 249, "log10_of_the_prefactor_of_exp(−ΔH/RT)_per_s": 15.7}}, "400 °C": {"log10_of_the_rate_per_s": {"ωB97M-V": -3.7, "PBE0-D3(BJ)": -4.2, "r²SCAN-D4": -3.9, "ωB97M(2)": -3.7, "CCSD(T)": -3.1}, "spread_across_methods_in_powers_of_ten": 1.1, "in_ωB97M-V": {"set_by": "the products' parting", "ΔH_kJ_per_mol": 250, "log10_of_the_prefactor_of_exp(−ΔH/RT)_per_s": 15.7}}}, "species": [{"species": "SeHCl", "name": "chlorohydridoselenium", "formula": "HClSe", "spin": "singlet", "starts_relaxed": {"by the learned potential": 8, "by DFT, until clearly higher": 3}, "in_PBE0-D3(BJ)": {"bonds_to_the_centre": [{"ligand": "H", "count": 1, "distances_Å": {"Se–H": 1.469}, "bond_order": 0.97, "relaxed_force_constant_N_per_m": 340, "ligand's_intrinsic_charge_e": 0.09}, {"ligand": "Cl", "count": 1, "distances_Å": {"Se–Cl": 2.159}, "bond_order": 0.96, "relaxed_force_constant_N_per_m": 267, "ligand's_intrinsic_charge_e": -0.21}], "angles_degrees": {"Cl–Se–H": [95]}, "centre's_charge_e": {"intrinsic": 0.12, "Bader": 0.42}, "dipole_moment_D": 1.41, "highest_filled_level_eV": -7.05, "orbital_gap_eV": 4.67, "zero_point_energy_kJ_per_mol": 21.8, "entropy_at_298_K_J_per_mol_K": 264, "strongest_harmonic_infrared_bands_[cm⁻¹,km/mol]": [[430, 15], [796, 1], [2413, 6]], "atoms_Å": "Se 0.000 0.000 0.000; H -0.341 -0.297 1.398; Cl 1.778 -1.224 -0.008"}}, {"species": "SeH", "name": "selenium monohydride", "formula": "HSe", "spin": "doublet", "⟨S²⟩_in_ωB97M-V": 0.753, "starts_relaxed": {"by the learned potential": 8, "by DFT, until clearly higher": 1}, "in_PBE0-D3(BJ)": {"bonds_to_the_centre": [{"ligand": "H", "count": 1, "distances_Å": {"Se–H": 1.468}, "bond_order": 0.99, "relaxed_force_constant_N_per_m": 346, "ligand's_intrinsic_charge_e": 0.09}], "centre's_charge_e": {"intrinsic": -0.09, "Bader": 0.09}, "centre's_intrinsic_spin_population": 1.02, "dipole_moment_D": 0.48, "highest_filled_level_eV": -6.99, "orbital_gap_eV": 2.6, "zero_point_energy_kJ_per_mol": 14.5, "entropy_at_298_K_J_per_mol_K": 205, "strongest_harmonic_infrared_bands_[cm⁻¹,km/mol]": [[2429, 10]], "atoms_Å": "Se 0.000 0.000 0.000; H -0.220 0.365 1.405"}}, {"species": "Cl", "name": "chlorine atom", "formula": "Cl", "smiles": "[Cl]", "spin": "doublet", "⟨S²⟩_in_ωB97M-V": 0.752}], "run_times": ["search over shapes, conformers and spins, with the learned potential OrbMol-v2, 2 runs (2 to 3 atoms): 8 to 12 s each on 4 vCPUs (AMD EPYC).", "PBE0-D3(BJ) relaxations and vibrations, in the DFT code, 3 runs (1 to 3 atoms): 5 to 46 s each on 4 vCPUs (AMD EPYC, Intel Xeon).", "single points in four functionals, with PBE0's charges and bond orders, in the DFT code, 3 runs (1 to 3 atoms): 7 to 30 s each on 4 vCPUs (AMD EPYC, Intel Xeon).", "CCSD(T) in a triple-zeta basis, and MP2 in a quadruple-zeta one, in the DFT code, 3 runs (1 to 3 atoms): 4 to 7 s each on 4 vCPUs (AMD EPYC).", "PBE0-D3(BJ) single points of the two unrelaxed fragments, in the DFT code (2 atoms): 5 s on 4 vCPUs (AMD EPYC)."]}